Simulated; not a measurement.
{"formula": "FePt2Cu", "space_group": "R-3m", "property": "a calculation that gave no result", "of": {"calculation": "magnetocrystalline anisotropy", "settings": {"functional": "r2SCAN", "self-consistent": false}}, "method": {"name": "magnetocrystalline anisotropy, for the crystal as relaxed in r²SCAN", "program": "dft"}, "notes": ["The remaining notes are on the crystal's structure and ground state.", "r²SCAN puts the magnetic metals Cr, Fe and Co too low in energy beside many of their compounds, so one that has been made can seem unstable, most of all where that element is among its competing phases.", "r²SCAN can give a metal moments that are too large, or that the real one lacks, and can choose the wrong order."], "caution": "The crystal's structure or ground state is in some doubt; see the notes after the results.", "structure": {"cell": {"a": 2.728, "c": 25.696}, "sites": [["Fe", "3a", 0, 0, 0], ["Pt", "6c", 0, 0, 0.2504], ["Cu", "3b", 0, 0, 0.5]], "relaxed_in": "r²SCAN", "starting_structure": "a calculated one from the Alexandria database"}, "ground_state": {"method": "r²SCAN", "program": "dft", "energy_above_hull_meV_per_atom": 125, "magnetic_order": "ferromagnetic"}, "notes_on_the_results": {"notes": ["The anisotropy is not settled, since the finest k-mesh gives K = 0.47 MJ/m³, but only to within about 0.50. Spin–orbit coupling is added to the collinear state by second variation. In r²SCAN the spin moments within atomic spheres are Fe 3.21, Pt 0.22 μB. The net spin moment gives μ₀M = 0.75 T. The finest k-mesh has 21,168 points, with 44 empty bands and a smearing of 0.1 eV.", "The remaining notes are on the crystal's structure and ground state.", "The crystal lies 125 meV per atom above another structure of this formula, one from OQMD in space group I4/mmm.", "Another structure of this formula, one from the Materials Project in space group P4/mmm, lies 103 meV per atom below the crystal."]}, "run_times": {"this_calculation": ["r²SCAN single point with force-theorem magnetic anisotropy (4 atoms, 784 k-points, spin-polarised): 38 s on 4 vCPUs (Intel Xeon).", "r²SCAN single point with force-theorem magnetic anisotropy, 2 runs (4 atoms, 784 k-points, spin-polarised): 43 s (6,272-point k-mesh for the non-self-consistent bands) and 1.7 min (21,168-point k-mesh for the non-self-consistent bands) on 16 vCPUs (Intel Xeon).", "pymatgen, Ewald sums of magnetic dipoles: 1 s on 4 vCPUs (AMD EPYC).", "Together these used 41 vCPU-minutes."]}}